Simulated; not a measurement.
{"formula": "AgNi(SO4)2", "space_group": "P-1", "property": "surface energy and band edges", "of": {"face": "(0 0 1)", "termination": "half a plane of Ag, with O at 0.59 Å beneath it as cut"}, "method": {"name": "r²SCAN on a slab, with HSE06 for the band edges that are marked so", "program": "dft", "known_error": "Magnets with a gap are untested, and on ten faces of other crystals ionisation energies were on average 0.8 eV too low in r²SCAN and 0.4 eV off in HSE06, and up to 1.7 and 1.1 too low."}, "notes": ["The slab was started in the crystal's magnetic order, and no other was tried at the face.", "The moments are sizes, for each element's outermost atoms, however deep those lie. Each is within a sphere whose radius is about 0.4 of its atom's shortest bond, so a change in that bond at the face changes the value by that alone.", "The cut leaves half of one plane on each side, and a face that ends in a whole plane can have very different values.", "The slab's atoms weren't shaken in DFT, so any distortion that orders the orbitals at the face may have been missed. In our tests with a U on six faces whose ions have a choice of orbitals, shaking lowered two surface energies, by 12 and 23%.", "The slab is bare and stoichiometric. A learned potential (PET-OMat) chose its cut and starting positions, from which r²SCAN relaxed it, with its middle held. A reconstruction may have been missed.", "The remaining notes are on the crystal's structure and ground state.", "r²SCAN can choose the wrong magnetic order, or give one to a crystal that really has none."], "caution": "Some of these results are doubtful; see the notes after them.", "structure": {"cell": {"a": 4.701, "b": 4.874, "c": 6.946, "alpha": 94.21, "beta": 90.01, "gamma": 114.24}, "sites": [["Ag", "1a", 0, 0, 0], ["Ni", "1b", 0, 0, 0.5], ["S", "2i", 0.3617, 0.6647, 0.7241], ["O", "2i", 0.2405, 0.7631, 0.5628], ["O", "2i", 0.2546, 0.7294, 0.9145], ["O", "2i", 0.2832, 0.3379, 0.6975], ["O", "2i", 0.2841, 0.1673, 0.2705]], "relaxed_in": "r²SCAN", "starting_structure": "a calculated one, made by putting other elements into a structure from the Materials Project or the Crystallography Open Database and relaxing it with the learned potential PET-OMat", "slab": {"atoms": 144, "thickness_A": 20.8, "surface_cell": {"a": 9.4, "b": 9.75, "gamma": 114.2}}}, "values": {"surface_energy_J_per_m2": 0.52, "ionisation_energy_eV": 6.44, "electron_affinity_eV": 6.31, "ionisation_energy_hse06_eV": 6.97, "electron_affinity_hse06_eV": 5.52, "gap_at_face_eV": 0.14, "tensile_surface_stress_averaged_over_directions_N_per_m": -0.1, "outer_atoms_move_out_from_slab_middle_A": {"Ag": -0.34}, "moment_within_spheres_of_topmost_atoms_μB": {"Ag": 0.23, "Ni": 1.72}, "their_moment_within_spheres_in_the_crystal_μB": {"Ag": 0.46, "Ni": 1.64}}, "ground_state": {"method": "r²SCAN", "program": "dft", "energy_above_hull_meV_per_atom": 0, "magnetic_order": "ferrimagnetic", "kind_of_order_is_decided_in_this_method": false}, "notes_on_the_results": {"notes": ["Relaxing moves Ag atoms by up to 1.0 Å, so the values are of a face that has rearranged, and may no longer end as it was cut.", "HSE06 changes the step in potential across the face by 0.5 eV, far more than usual, so its band edges are less sure.", "The cut breaks 9.6 Ag–O (2.17 to 2.20 Å) bonds per nm², besides 4.8 Ag–O (2.76 Å) contacts, for the two new faces together.", "In r²SCAN+U (U = 2.4 eV on Ni) the crystal has a gap of 0.16 eV. Here it's relaxed and cut without the U, which our slabs keep only for closed shells, or for magnets with a clear gap. The slab's d or f electrons may still have settled in other orbitals than the crystal's, which isn't checked directly.", "The remaining notes are on the crystal's structure and ground state.", "The crystal's relaxation began in space group C2/m with 12 atoms in the primitive cell, and didn't keep that symmetry.", "The magnetic order is undecided, since an order that lay near or below parallel spins in rougher runs has no final run on this structure.", "Without a U, the gap in r²SCAN of a compound with moments on an open d shell can be several times too narrow."]}, "run_times": {"this_property": ["The learned potential PET-OMat, first guess at the structure, which DFT may not use (24 atoms): 20 s on 4 vCPUs (AMD EPYC).", "The learned potential PET-OMat, screening and relaxations of candidate slabs, 3 runs (at most 96 atoms): from 2.6 min (1 face) to 11 min (12 faces) on 16 vCPUs (AMD EPYC), summing to 19 min.", "r²SCAN relaxation in a fixed cell, 8 runs (spin-polarised, cell with vacuum): from 2.0 min (48 atoms, 15 k-points, 5 steps) to 8.3 min (144 atoms, 16 k-points, 8 steps) on 16 vCPUs, summing to 38 min.", "r²SCAN single point, 12 runs (spin-polarised): from 28 s (24 atoms, 126 k-points) to 6.7 min (120 atoms, 48 k-points, cell with vacuum) on 16 vCPUs, summing to 36 min.", "r²SCAN single point with band energies, 4 runs (spin-polarised): from 22 s (12 atoms, 144 k-points, bands at 1 k-point) to 11 min (144 atoms, 36 k-points, bands at 14 k-points, cell with vacuum) on 16 vCPUs (Intel Xeon), summing to 26 min.", "r²SCAN single point with band energies (12 atoms, 60 k-points, bands at 1 k-point, spin-polarised): 15 s on 4 vCPUs (Intel Xeon).", "HSE06 single point with band energies (12 atoms, 60 k-points, bands at 5 k-points, spin-polarised): 58 s on 16 vCPUs (Intel Xeon).", "HSE06 single point, 3 runs (spin-polarised, cell with vacuum): from 5.0 min (48 atoms, 8 k-points) to 41 min (96 atoms, 9 k-points) on 16 vCPUs (Intel Xeon), summing to 56 min.", "Together these used 47 vCPU-hours.", "These runs were for 3 cuts of its faces together."]}}